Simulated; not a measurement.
{"formula": "C15H14CuIN6O2", "space_group": "P-1", "property": "relaxed structure and formation energy", "method": {"name": "r²SCAN+rVV10", "program": "dft", "known_error": "On molecular and organic crystals with hydrogen in our tests, none with a Hubbard U, it put 14 formation energies 0.1 eV per atom below their measured enthalpies, and made volumes 5% too small, on average. Its competing phases and elements may have used any of our builds. Put on one zero, their energies agreed within 0.13 meV per atom in nine of ten, but about one magnetic run in fifty ended in another state."}, "notes": ["The values with spin–orbit coupling rest on a further run, with no atom moved. All the others leave it out.", "The hull is built from a list of measured and predicted phases of these elements, in the same method. Most of those were relaxed by a learned potential and then loosely by DFT, which in a few left the potential's cell as it was.", "In our tests the cohesive energies of 22 transition metals missed by 0.4 eV per atom on average, and a compound carries its elements' errors in proportion.", "The formation energy leaves out zero-point energy, which matters with so much hydrogen.", "An organic compound can lie far above the hull and still keep, since its bonds change only over high barriers.", "The groups are judged by their atoms' distances, and leave out bonds to metals.", "A label such as C1 counts that element's sites, in the structure's order.", "The formation energy is relative to fcc Cu, graphite, O₂ molecules, N₂ molecules, H₂ molecules and solid I₂.", "Our list of phases has no other structure of this formula, so none was compared.", "r²SCAN binds monovalent Cu in halides too weakly against divalent Cu and the metal, by 0.3 to 0.5 eV for each Cu atom in our tests against measurement. So it makes the real CuCl, CuBr and CuI unstable, and halides with less Cu too stable.", "r²SCAN+rVV10 puts Cu's and Ag's filled d levels too high, so such a compound's gap is typically 0.6 to 1.1 eV too narrow, and can close."], "values": {"formation_energy_eV_per_atom": 0.031, "energy_above_hull_meV_per_atom": 370, "cohesive_energy_eV_per_atom": 4.8, "band_gap_eV": 1.48, "gap_is_direct": false, "least_direct_gap_eV": 1.5, "density_g_per_cm3": 2.03, "volume_Å3_per_atom": 10.49, "magnetic_order": "none", "formation_energy_with_spin_orbit_eV_per_atom": 0.032, "band_gap_with_spin_orbit_eV": 1.45, "least_direct_gap_with_spin_orbit_eV": 1.46, "covalent_groups_of_non_metals_per_formula_unit": {"C15H14N6O2": 1}, "dimensions_of_bonding": 1, "is_polar": false, "nearest_neighbours_Å": {"C–H": 1.08, "N–N": 1.31, "O–N": 1.35, "C–N": 1.36, "Cu–N": 2.0, "Cu–I": 2.63}, "neighbours": {"Cu": "2 N at 2.00 and 2.01 Å (111° apart), 2 I at 2.63 Å and 1 Cu at 2.86 Å [CuN₂I₂ tetrahedron, angles 101 to 114°]", "C1, C2, C13 and C15": "1 N at 1.36 to 1.38 Å and 2 C at 1.39 to 1.40 Å", "C3 and C7": "2 H at 1.09 Å (110 to 111° apart), 1 O at 1.46 Å and 1 C at 1.51 Å (O–C–C 105°)", "C4": "2 H at 1.09 Å (107° apart) and 2 C at 1.51 Å (C–C–C 113°)", "C5, C6, C8, C9, C10, C11, C12 and C14": "1 H at 1.08 Å and 2 C at 1.38 to 1.41 Å (C–C–C 115 to 122°)", "O1 and O2": "1 N at 1.35 to 1.36 Å and 1 C at 1.46 Å (N–O–C 112°)", "N1 and N6": "1 N at 1.33 to 1.34 Å, 1 O at 1.35 to 1.36 Å and 1 C at 1.36 Å", "N2 and N4": "1 N at 1.31 Å, 1 C at 1.38 Å (N–N–C 109°) and 1 Cu at 2.00 to 2.01 Å", "N3 and N5": "2 N at 1.31 to 1.34 Å (107 to 108° apart)", "H1, H2, H3, H4, H5, H6, H7, H8, H9, H10, H11, H12, H13 and H14": "1 C at 1.08 to 1.09 Å", "I": "2 Cu at 2.63 Å (66° apart)"}, "lowest_mixture_of_other_formulas": [{"formula": "C", "share_of_atoms": 0.327}, {"formula": "NH4CH2O2N", "space_group": "Ibam", "share_of_atoms": 0.282, "formation_energy_eV_per_atom": -0.731, "structure_is_from": "the Materials Project"}, {"formula": "C3H6N6", "space_group": "P2_1/c", "share_of_atoms": 0.16, "formation_energy_eV_per_atom": -0.23}, {"formula": "NH4I", "space_group": "P4/nmm", "share_of_atoms": 0.154, "formation_energy_eV_per_atom": -0.499, "structure_is_from": "the Materials Project"}, {"formula": "NH3", "space_group": "P2_13", "share_of_atoms": 0.051, "formation_energy_eV_per_atom": -0.365, "structure_is_from": "the Materials Project"}, {"formula": "Cu", "share_of_atoms": 0.026}], "energy_above_that_mixture_meV_per_atom": 370}, "structure": {"cell": {"a": 9.553, "b": 9.859, "c": 10.124, "alpha": 101.79, "beta": 96.07, "gamma": 116}, "sites": [["Cu", "2i", 0.0997, 0.1463, 0.103], ["C", "2i", 0.13, 0.7169, 0.9163], ["C", "2i", 0.1443, 0.5849, 0.8512], ["C", "2i", 0.1623, 0.7676, 0.3492], ["C", "2i", 0.22, 0.8783, 0.4933], ["C", "2i", 0.2526, 0.8388, 0.0226], ["C", "2i", 0.2774, 0.5654, 0.8891], ["C", "2i", 0.2864, 0.8202, 0.5981], ["C", "2i", 0.3104, 0.3285, 0.5847], ["C", "2i", 0.3128, 0.4606, 0.5563], ["C", "2i", 0.387, 0.8228, 0.0577], ["C", "2i", 0.3993, 0.6888, 0.9923], ["C", "2i", 0.4337, 0.338, 0.6825], ["C", "2i", 0.4298, 0.3857, 0.2742], ["C", "2i", 0.4355, 0.5204, 0.2455], ["C", "2i", 0.4452, 0.6029, 0.6303], ["O", "2i", 0.0267, 0.6241, 0.357], ["O", "2i", 0.4234, 0.8124, 0.5523], ["N", "2i", 0.0079, 0.501, 0.7506], ["N", "2i", 0.0121, 0.2979, 0.1487], ["N", "2i", 0.0823, 0.427, 0.251], ["N", "2i", 0.316, 0.2301, 0.2247], ["N", "2i", 0.365, 0.1459, 0.2816], ["N", "2i", 0.4924, 0.7556, 0.6344], ["H", "2i", 0.1209, 0.8141, 0.2737], ["H", "2i", 0.1224, 0.8955, 0.5273], ["H", "2i", 0.2107, 0.214, 0.5305], ["H", "2i", 0.2002, 0.7025, 0.5993], ["H", "2i", 0.22, 0.4539, 0.4799], ["H", "2i", 0.2532, 0.7373, 0.3176], ["H", "2i", 0.2422, 0.941, 0.0723], ["H", "2i", 0.2845, 0.4612, 0.8395], ["H", "2i", 0.3118, 0.9924, 0.4898], ["H", "2i", 0.3262, 0.9006, 0.7022], ["H", "2i", 0.3411, 0.5126, 0.1703], ["H", "2i", 0.4238, 0.2305, 0.7021], ["H", "2i", 0.4876, 0.9165, 0.1367], ["H", "2i", 0.5089, 0.6841, 0.0237], ["I", "2i", 0.1161, 0.1013, 0.8408]], "relaxed_in": "r²SCAN+rVV10", "before_relaxation": {"source": "a measured one from the Crystallography Open Database", "space_group": "P-1", "cell": {"a": 9.765, "b": 10.189, "c": 10.349, "alpha": 101.92, "beta": 97.58, "gamma": 115.95}, "sites": [["Cu", "2i", 0.0957, 0.1433, 0.1015], ["C", "2i", 0.1339, 0.7178, 0.9176], ["C", "2i", 0.1432, 0.5896, 0.8536], ["C", "2i", 0.1575, 0.7549, 0.3481], ["C", "2i", 0.2216, 0.8698, 0.4867], ["C", "2i", 0.2572, 0.8362, 0.022], ["C", "2i", 0.2729, 0.5699, 0.8899], ["C", "2i", 0.296, 0.8231, 0.5949], ["C", "2i", 0.3046, 0.3374, 0.5849], ["C", "2i", 0.3087, 0.4631, 0.555], ["C", "2i", 0.3866, 0.8174, 0.0553], ["C", "2i", 0.3955, 0.6881, 0.9905], ["C", "2i", 0.4289, 0.3485, 0.6823], ["C", "2i", 0.4339, 0.385, 0.279], ["C", "2i", 0.4402, 0.5154, 0.2474], ["C", "2i", 0.4443, 0.602, 0.6279], ["O", "2i", 0.0348, 0.6156, 0.3583], ["O", "2i", 0.4223, 0.8042, 0.5462], ["N", "2i", 0.0057, 0.5084, 0.7508], ["N", "2i", 0.0081, 0.2955, 0.1442], ["N", "2i", 0.0822, 0.4213, 0.2475], ["N", "2i", 0.3175, 0.2342, 0.2291], ["N", "2i", 0.3641, 0.1522, 0.2859], ["N", "2i", 0.4932, 0.7504, 0.6294], ["H", "2i", 0.1156, 0.7917, 0.2821], ["H", "2i", 0.1369, 0.8843, 0.5146], ["H", "2i", 0.2181, 0.2419, 0.5403], ["H", "2i", 0.219, 0.7281, 0.6052], ["H", "2i", 0.2282, 0.4575, 0.4913], ["H", "2i", 0.2401, 0.7375, 0.3189], ["H", "2i", 0.2524, 0.9226, 0.0666], ["H", "2i", 0.2763, 0.4817, 0.8483], ["H", "2i", 0.2998, 0.9669, 0.481], ["H", "2i", 0.3382, 0.9015, 0.6823], ["H", "2i", 0.3601, 0.5092, 0.1827], ["H", "2i", 0.4211, 0.2596, 0.6992], ["H", "2i", 0.4725, 0.8945, 0.1243], ["H", "2i", 0.4871, 0.6824, 0.0164], ["I", "2i", 0.1119, 0.0982, 0.8434]]}}, "measured": ["Measured at 294 K: a = 9.765 Å, b = 10.189 Å, c = 10.349 Å, α = 101.92°, β = 97.58° and γ = 115.95° (Sasmal et al., Dalton transactions, 2014; COD 7029473). The relaxed volume is 6.7% smaller. In the measured cell, the relaxed fractional coordinates put every atom but H within 0.15 Å of its measured place, and every H within 0.32 Å. A measured place of H is often rough, above all where it was found with X-rays, which hardly see H and put it too near the atom that it is bonded to."], "notes_on_the_results": {"notes": ["DFT reaches this structure both by itself and after a learned potential has taken the relaxation's first steps. No distortion of lower symmetry was looked for, except any that an order of spins or orbitals brings, so the crystal may be unstable against one.", "Its volume ends 7% smaller than in the measured structure from which it began. The calculation leaves out thermal and zero-point expansion.", "The strongest bonds, judged by their lengths, form chains, and the shortest contact between those is H–H at 2.55 Å. Between atoms other than H it is C–C at 3.21 Å.", "No moments survive from a start with parallel spins.", "The band gap is indirect, from the zone-boundary point k = (0.5, −0.5, 0) to the zone-boundary point k = (0, 0, 0.5). The least direct gap lies at the zone-boundary point k = (0, 0, 0.5). Here k is in the reciprocal axes of the conventional cell."]}, "run_times": {"relaxation_and_ground_state": ["The learned potential PET-MAD, first guess at the structure, which DFT may not use (78 atoms): 73 s on 4 vCPUs (AMD EPYC).", "r²SCAN+rVV10 single point, 3 runs (78 atoms): from 10 s (8 k-points) to 27 s (18 k-points, spin-polarised) on 16 vCPUs (AMD EPYC), summing to 61 s.", "r²SCAN+rVV10 relaxation, 3 runs (78 atoms): from 35 s (60 k-points, 2 steps) to 83 s (18 k-points, 15 steps) on 16 vCPUs (AMD EPYC), summing to 2.6 min.", "r²SCAN+rVV10 single point with band energies, 2 runs (78 atoms, 18 k-points): 25 s (bands at 29 k-points) and 36 s (bands at 38 k-points) on 16 vCPUs.", "r²SCAN+rVV10+SOC single point with band energies (78 atoms, 8 k-points, bands at 12 k-points): 56 s on 16 vCPUs (Intel Xeon).", "Together these used 94 vCPU-minutes."]}}